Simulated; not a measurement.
{"formula": "LiMn3Al2O6(OH)6", "space_group": "C2/m", "property": "magnetic ground state among collinear orders", "method": {"name": "r²SCAN+U+rVV10 (U = 1.7 eV on Mn)", "program": "dft", "known_error": "On oxides and halides with a U in our tests, it told rightly whether a magnet has a net moment or is an antiferromagnet in 158 of 184, missed measured ordered moments by 0.3 μB on average, and gave an order to 10 of 11 that really have none. Its competing phases and elements may have used any of our builds. Put on one zero, their energies agreed within 0.13 meV per atom in nine of ten, but about one magnetic run in fifty ended in another state."}, "notes": ["The moments are spins alone, and a site's is that within a sphere whose radius is about 0.4 of its atom's shortest bond.", "A label such as Mn1 counts that element's sites, in the structure's order.", "In our tests on oxides, the gap in r²SCAN with a U missed measured ones by 0.5 eV on average, and was about as often too wide as too narrow."], "caution": "Some of these results are doubtful; see the notes after them.", "values": {"magnetic_order": "antiferromagnetic", "kind_of_order_is_decided_in_this_method": true, "net_moment_μB_per_formula_unit": 0.0, "site_moments_μB": {"Mn1": [3.37, -3.37], "Mn2": [2.62, -2.62], "O1": [0.04, -0.04]}, "list_of_orders": [{"order": "the ground state's order (spins opposed in none of the Mn2–Mn2 pairs at 2.85 Å, all of the Mn1–Mn2 pairs at 2.90 Å, none at 2.92 Å and all at 9.55 Å)", "energy_meV_per_magnetic_atom": -7.4}, {"order": "spins opposed in none of the Mn2–Mn2 pairs at 2.85 Å, all of the Mn1–Mn2 pairs at 2.90 Å, none at 2.92 Å and none at 9.55 Å", "energy_meV_per_magnetic_atom": -7.4}, {"order": "spins opposed in all of the Mn2–Mn2 pairs at 2.85 Å, all of the Mn1–Mn2 pairs at 2.90 Å, half at 2.92 Å and half at 9.55 Å", "energy_meV_per_magnetic_atom": -1.7}, {"order": "parallel spins", "energy_meV_per_magnetic_atom": 0}]}, "structure": {"cell": {"a": 5.1, "b": 8.65, "c": 9.555, "beta": 100.19}, "sites": [["Li", "2a", 0, 0, 0], ["Mn", "2d", 0, 0.5, 0.5], ["Mn", "4h", 0, 0.1649, 0.5], ["Al", "4g", 0, 0.3329, 0], ["O", "4i", 0.1682, 0, 0.6093], ["O", "4i", 0.3275, 0, 0.8964], ["O", "8j", 0.2051, 0.331, 0.6002], ["O", "8j", 0.2156, 0.1803, 0.1042], ["H", "4i", 0.2686, 0, 0.7936], ["H", "8j", 0.2419, 0.1748, 0.2074]], "relaxed_in": "r²SCAN+U+rVV10 (U = 1.7 eV on Mn)", "starting_structure": "a calculated one from the Materials Project"}, "ground_state": {"method": "r²SCAN+U+rVV10", "program": "dft", "energy_above_hull_meV_per_atom": 0}, "notes_on_the_results": {"notes": ["By their coarse meshes of k-points, the list's energies can be several meV off.", "Spins are parallel out to 2.85 Å, and opposed in all of the Mn1–Mn2 pairs at 2.90 Å and in none at 2.92 Å.", "This is the lowest state found from 12 collinear starts. The list's distances and energies, per Mn, are from rougher runs with fewer k-points, on the structure relaxed from parallel spins. With the two compared states relaxed and with the full k-points, this state lies 8.1 meV per Mn below parallel spins. The list leaves out further states, from 0.0 up.", "The electrons with a U may settle in several states, and this is the lowest that a search found in this cell."]}}